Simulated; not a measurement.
{"series": "NH₃ splitting across the bonds of amorphous GeS₂", "what_changes": "the bond", "about": "These values are gathered from the members' own records, and the series may have further members that aren't given here. A pair of members is compared in the methods that have both. The methods disagree on it if two put it in opposite orders, each by more than any stated margin, and it's otherwise too close to tell if one is within that margin. Signs are counted likewise. A percentage is null where the mean size is within the margin. Agreement between methods doesn't show that they're right.", "quantities": [{"quantity": "the lowest top over the free gas, in eV", "methods_and_checks": ["Plane-wave PAW DFT in VASP 6.6.1, at Γ, in periodic amorphous cells with no surface, which a learned potential quenched or annealed and DFT relaxed. The learned potential PET-MAD searched the bonds, and r²SCAN+rVV10 repeated a few. The other methods are single points at its structures. A molecule H–Y splits across a bond M–X, to give M–Y and X–H. It reacts, with no second one to help it, and energies have no zero-point term. A top is a path's highest saddle, and its barrier counts from the lowest minimum found before it, inside the film. A lowest value is among the few bonds that DFT repeated, and a typical one is a mean over about three near the potential's median. Energies over the free gas include the strain of making room in a cell of fixed volume, which a surface would spare, and which can outweigh the bonds' own energies in a dense film or for a large molecule. At a metal, Y usually ends among several cations, of which M is only one and needn't be the nearest, so a film's different bonds can give much the same products. In a silicate X may have no second Si, so that the reaction there cuts no bridge between two Si. These reactions missed our thin check against measurements: the lowest energies of reaction were about 1.1 eV (530%) too low, the measured ones lay between our lowest and typical ones, and one of three orders was wrong. In small molecules all four functionals put such tops about 0.2 eV (15%) under CCSD(T)'s, so their agreement doesn't bound the error. A typical value is also unsure by about 0.2 eV (11 to 27%), from the choice of bonds. In films with a metal, a harder search moved values by up to 0.4 eV (about half their size), and a large molecule's typical ones by far more."], "members": [{"member": "Ge–S", "note": "M and X stay bonded.", "r²SCAN+rVV10": -0.29, "r²SCAN": -0.06, "rev-vdW-DF2": -0.17, "PBE0-D3(BJ)": -0.28}, {"member": "S–S", "r²SCAN+rVV10": 0.43, "r²SCAN": 0.67, "rev-vdW-DF2": 0.51, "PBE0-D3(BJ)": 0.46}], "agreement": {"margin": 0.1, "all methods": {"on_each_member's_sign": {"agree": 1, "disagree": 0, "too_close_to_tell": 1}, "on_each_pair's_order": {"agree": 1, "disagree": 0}}, "r²SCAN against r²SCAN+rVV10": {"on_each_member's_sign": {"agree": 1, "disagree": 0, "too_close_to_tell": 1}, "on_each_pair's_order": {"agree": 1, "disagree": 0}, "mean_difference": 0.235, "mean_absolute_difference_as_percent_of_the_mean_size": 65.3, "mean_absolute_difference_in_changes_between_members_as_percent_of_their_mean_size": 1.4}, "rev-vdW-DF2 against r²SCAN+rVV10": {"on_each_member's_sign": {"agree": 2, "disagree": 0}, "on_each_pair's_order": {"agree": 1, "disagree": 0}, "mean_difference": 0.1, "mean_absolute_difference_as_percent_of_the_mean_size": 27.8, "mean_absolute_difference_in_changes_between_members_as_percent_of_their_mean_size": 5.6}, "PBE0-D3(BJ) against r²SCAN+rVV10": {"on_each_member's_sign": {"agree": 2, "disagree": 0}, "on_each_pair's_order": {"agree": 1, "disagree": 0}, "mean_difference": 0.02, "mean_absolute_difference_as_percent_of_the_mean_size": 5.6, "mean_absolute_difference_in_changes_between_members_as_percent_of_their_mean_size": 2.8}}}, {"quantity": "the barrier at the bond with the lowest top, in eV", "methods_and_checks": ["Plane-wave PAW DFT in VASP 6.6.1, at Γ, in periodic amorphous cells with no surface, which a learned potential quenched or annealed and DFT relaxed. The learned potential PET-MAD searched the bonds, and r²SCAN+rVV10 repeated a few. The other methods are single points at its structures. A molecule H–Y splits across a bond M–X, to give M–Y and X–H. It reacts, with no second one to help it, and energies have no zero-point term. A top is a path's highest saddle, and its barrier counts from the lowest minimum found before it, inside the film. A lowest value is among the few bonds that DFT repeated, and a typical one is a mean over about three near the potential's median. Energies over the free gas include the strain of making room in a cell of fixed volume, which a surface would spare, and which can outweigh the bonds' own energies in a dense film or for a large molecule. At a metal, Y usually ends among several cations, of which M is only one and needn't be the nearest, so a film's different bonds can give much the same products. In a silicate X may have no second Si, so that the reaction there cuts no bridge between two Si. These reactions missed our thin check against measurements: the lowest energies of reaction were about 1.1 eV (530%) too low, the measured ones lay between our lowest and typical ones, and one of three orders was wrong. In small molecules all four functionals put such tops about 0.2 eV (15%) under CCSD(T)'s, so their agreement doesn't bound the error. A typical value is also unsure by about 0.2 eV (11 to 27%), from the choice of bonds. In films with a metal, a harder search moved values by up to 0.4 eV (about half their size), and a large molecule's typical ones by far more."], "members": [{"member": "Ge–S", "note": "M and X stay bonded.", "r²SCAN+rVV10": 1.67, "r²SCAN": 1.67, "rev-vdW-DF2": 1.55, "PBE0-D3(BJ)": 1.75}, {"member": "S–S", "r²SCAN+rVV10": 2.01, "r²SCAN": 2.01, "rev-vdW-DF2": 1.9, "PBE0-D3(BJ)": 2.09}], "agreement": {"margin": 0.1, "all methods": {"on_each_member's_sign": {"agree": 2, "disagree": 0}, "on_each_pair's_order": {"agree": 1, "disagree": 0}}, "r²SCAN against r²SCAN+rVV10": {"on_each_member's_sign": {"agree": 2, "disagree": 0}, "on_each_pair's_order": {"agree": 1, "disagree": 0}, "mean_difference": 0.0, "mean_absolute_difference_as_percent_of_the_mean_size": 0.0, "mean_absolute_difference_in_changes_between_members_as_percent_of_their_mean_size": 0.0}, "rev-vdW-DF2 against r²SCAN+rVV10": {"on_each_member's_sign": {"agree": 2, "disagree": 0}, "on_each_pair's_order": {"agree": 1, "disagree": 0}, "mean_difference": -0.115, "mean_absolute_difference_as_percent_of_the_mean_size": 6.2, "mean_absolute_difference_in_changes_between_members_as_percent_of_their_mean_size": 2.9}, "PBE0-D3(BJ) against r²SCAN+rVV10": {"on_each_member's_sign": {"agree": 2, "disagree": 0}, "on_each_pair's_order": {"agree": 1, "disagree": 0}, "mean_difference": 0.08, "mean_absolute_difference_as_percent_of_the_mean_size": 4.3, "mean_absolute_difference_in_changes_between_members_as_percent_of_their_mean_size": 0.0}}}, {"quantity": "the lowest energy of reaction, in eV", "methods_and_checks": ["Plane-wave PAW DFT in VASP 6.6.1, at Γ, in periodic amorphous cells with no surface, which a learned potential quenched or annealed and DFT relaxed. The learned potential PET-MAD searched the bonds, and r²SCAN+rVV10 repeated a few. The other methods are single points at its structures. A molecule H–Y splits across a bond M–X, to give M–Y and X–H. It reacts, with no second one to help it, and energies have no zero-point term. A top is a path's highest saddle, and its barrier counts from the lowest minimum found before it, inside the film. A lowest value is among the few bonds that DFT repeated, and a typical one is a mean over about three near the potential's median. Energies over the free gas include the strain of making room in a cell of fixed volume, which a surface would spare, and which can outweigh the bonds' own energies in a dense film or for a large molecule. At a metal, Y usually ends among several cations, of which M is only one and needn't be the nearest, so a film's different bonds can give much the same products. In a silicate X may have no second Si, so that the reaction there cuts no bridge between two Si. These reactions missed our thin check against measurements: the lowest energies of reaction were about 1.1 eV (530%) too low, the measured ones lay between our lowest and typical ones, and one of three orders was wrong. In small molecules all four functionals put such tops about 0.2 eV (15%) under CCSD(T)'s, so their agreement doesn't bound the error. A typical value is also unsure by about 0.2 eV (11 to 27%), from the choice of bonds. In films with a metal, a harder search moved values by up to 0.4 eV (about half their size), and a large molecule's typical ones by far more."], "members": [{"member": "Ge–S", "note": "M and X stay bonded.", "r²SCAN+rVV10": -0.67, "r²SCAN": -0.44, "rev-vdW-DF2": -0.53, "PBE0-D3(BJ)": -0.68}, {"member": "S–S", "r²SCAN+rVV10": -0.44, "r²SCAN": -0.22, "rev-vdW-DF2": -0.31, "PBE0-D3(BJ)": -0.48}], "agreement": {"margin": 0.1, "all methods": {"on_each_member's_sign": {"agree": 2, "disagree": 0}, "on_each_pair's_order": {"agree": 1, "disagree": 0}}, "r²SCAN against r²SCAN+rVV10": {"on_each_member's_sign": {"agree": 2, "disagree": 0}, "on_each_pair's_order": {"agree": 1, "disagree": 0}, "mean_difference": 0.225, "mean_absolute_difference_as_percent_of_the_mean_size": 40.5, "mean_absolute_difference_in_changes_between_members_as_percent_of_their_mean_size": 4.3}, "rev-vdW-DF2 against r²SCAN+rVV10": {"on_each_member's_sign": {"agree": 2, "disagree": 0}, "on_each_pair's_order": {"agree": 1, "disagree": 0}, "mean_difference": 0.135, "mean_absolute_difference_as_percent_of_the_mean_size": 24.3, "mean_absolute_difference_in_changes_between_members_as_percent_of_their_mean_size": 4.3}, "PBE0-D3(BJ) against r²SCAN+rVV10": {"on_each_member's_sign": {"agree": 2, "disagree": 0}, "on_each_pair's_order": {"agree": 1, "disagree": 0}, "mean_difference": -0.025, "mean_absolute_difference_as_percent_of_the_mean_size": 4.5, "mean_absolute_difference_in_changes_between_members_as_percent_of_their_mean_size": 13.0}}}, {"quantity": "a typical top over the free gas, in eV", "methods_and_checks": ["Plane-wave PAW DFT in VASP 6.6.1, at Γ, in periodic amorphous cells with no surface, which a learned potential quenched or annealed and DFT relaxed. The learned potential PET-MAD searched the bonds, and r²SCAN+rVV10 repeated a few. The other methods are single points at its structures. A molecule H–Y splits across a bond M–X, to give M–Y and X–H. It reacts, with no second one to help it, and energies have no zero-point term. A top is a path's highest saddle, and its barrier counts from the lowest minimum found before it, inside the film. A lowest value is among the few bonds that DFT repeated, and a typical one is a mean over about three near the potential's median. Energies over the free gas include the strain of making room in a cell of fixed volume, which a surface would spare, and which can outweigh the bonds' own energies in a dense film or for a large molecule. At a metal, Y usually ends among several cations, of which M is only one and needn't be the nearest, so a film's different bonds can give much the same products. In a silicate X may have no second Si, so that the reaction there cuts no bridge between two Si. These reactions missed our thin check against measurements: the lowest energies of reaction were about 1.1 eV (530%) too low, the measured ones lay between our lowest and typical ones, and one of three orders was wrong. In small molecules all four functionals put such tops about 0.2 eV (15%) under CCSD(T)'s, so their agreement doesn't bound the error. A typical value is also unsure by about 0.2 eV (11 to 27%), from the choice of bonds. In films with a metal, a harder search moved values by up to 0.4 eV (about half their size), and a large molecule's typical ones by far more."], "members": [{"member": "Ge–S", "note": "It's over 3 bonds. A doubt at one of them: The path's own end is only 0.04 eV under its top, so the way on to the products' lowest form may pass higher.", "r²SCAN+rVV10": 1.01, "r²SCAN": 1.25, "rev-vdW-DF2": 1.0, "PBE0-D3(BJ)": 1.07}, {"member": "S–S", "note": "It's over 3 bonds. The potential found a path of this reaction's own at only 15 of 26 random bonds. A doubt at one of them: With the gas taken from the path's start, the film relaxes to a form 0.18 eV over its first, so energies over the bare film may be too high by as much, and the barrier off by as much.", "r²SCAN+rVV10": 1.8, "r²SCAN": 2.06, "rev-vdW-DF2": 1.67, "PBE0-D3(BJ)": 1.85}], "agreement": {"margin": 0.1, "all methods": {"on_each_member's_sign": {"agree": 2, "disagree": 0}, "on_each_pair's_order": {"agree": 1, "disagree": 0}}, "r²SCAN against r²SCAN+rVV10": {"on_each_member's_sign": {"agree": 2, "disagree": 0}, "on_each_pair's_order": {"agree": 1, "disagree": 0}, "mean_difference": 0.25, "mean_absolute_difference_as_percent_of_the_mean_size": 17.8, "mean_absolute_difference_in_changes_between_members_as_percent_of_their_mean_size": 2.5}, "rev-vdW-DF2 against r²SCAN+rVV10": {"on_each_member's_sign": {"agree": 2, "disagree": 0}, "on_each_pair's_order": {"agree": 1, "disagree": 0}, "mean_difference": -0.07, "mean_absolute_difference_as_percent_of_the_mean_size": 5.0, "mean_absolute_difference_in_changes_between_members_as_percent_of_their_mean_size": 15.2}, "PBE0-D3(BJ) against r²SCAN+rVV10": {"on_each_member's_sign": {"agree": 2, "disagree": 0}, "on_each_pair's_order": {"agree": 1, "disagree": 0}, "mean_difference": 0.055, "mean_absolute_difference_as_percent_of_the_mean_size": 3.9, "mean_absolute_difference_in_changes_between_members_as_percent_of_their_mean_size": 1.3}}}, {"quantity": "a typical barrier, in eV", "methods_and_checks": ["Plane-wave PAW DFT in VASP 6.6.1, at Γ, in periodic amorphous cells with no surface, which a learned potential quenched or annealed and DFT relaxed. The learned potential PET-MAD searched the bonds, and r²SCAN+rVV10 repeated a few. The other methods are single points at its structures. A molecule H–Y splits across a bond M–X, to give M–Y and X–H. It reacts, with no second one to help it, and energies have no zero-point term. A top is a path's highest saddle, and its barrier counts from the lowest minimum found before it, inside the film. A lowest value is among the few bonds that DFT repeated, and a typical one is a mean over about three near the potential's median. Energies over the free gas include the strain of making room in a cell of fixed volume, which a surface would spare, and which can outweigh the bonds' own energies in a dense film or for a large molecule. At a metal, Y usually ends among several cations, of which M is only one and needn't be the nearest, so a film's different bonds can give much the same products. In a silicate X may have no second Si, so that the reaction there cuts no bridge between two Si. These reactions missed our thin check against measurements: the lowest energies of reaction were about 1.1 eV (530%) too low, the measured ones lay between our lowest and typical ones, and one of three orders was wrong. In small molecules all four functionals put such tops about 0.2 eV (15%) under CCSD(T)'s, so their agreement doesn't bound the error. A typical value is also unsure by about 0.2 eV (11 to 27%), from the choice of bonds. In films with a metal, a harder search moved values by up to 0.4 eV (about half their size), and a large molecule's typical ones by far more."], "members": [{"member": "Ge–S", "note": "It's over 3 bonds. A doubt at one of them: The path's own end is only 0.04 eV under its top, so the way on to the products' lowest form may pass higher.", "r²SCAN+rVV10": 1.26, "r²SCAN": 1.26, "rev-vdW-DF2": 1.18, "PBE0-D3(BJ)": 1.29}, {"member": "S–S", "note": "It's over 3 bonds. The potential found a path of this reaction's own at only 15 of 26 random bonds. A doubt at one of them: With the gas taken from the path's start, the film relaxes to a form 0.18 eV over its first, so energies over the bare film may be too high by as much, and the barrier off by as much.", "r²SCAN+rVV10": 2.19, "r²SCAN": 2.21, "rev-vdW-DF2": 2.06, "PBE0-D3(BJ)": 2.18}], "agreement": {"margin": 0.1, "all methods": {"on_each_member's_sign": {"agree": 2, "disagree": 0}, "on_each_pair's_order": {"agree": 1, "disagree": 0}}, "r²SCAN against r²SCAN+rVV10": {"on_each_member's_sign": {"agree": 2, "disagree": 0}, "on_each_pair's_order": {"agree": 1, "disagree": 0}, "mean_difference": 0.01, "mean_absolute_difference_as_percent_of_the_mean_size": 0.6, "mean_absolute_difference_in_changes_between_members_as_percent_of_their_mean_size": 2.2}, "rev-vdW-DF2 against r²SCAN+rVV10": {"on_each_member's_sign": {"agree": 2, "disagree": 0}, "on_each_pair's_order": {"agree": 1, "disagree": 0}, "mean_difference": -0.105, "mean_absolute_difference_as_percent_of_the_mean_size": 6.1, "mean_absolute_difference_in_changes_between_members_as_percent_of_their_mean_size": 5.4}, "PBE0-D3(BJ) against r²SCAN+rVV10": {"on_each_member's_sign": {"agree": 2, "disagree": 0}, "on_each_pair's_order": {"agree": 1, "disagree": 0}, "mean_difference": 0.01, "mean_absolute_difference_as_percent_of_the_mean_size": 1.2, "mean_absolute_difference_in_changes_between_members_as_percent_of_their_mean_size": 4.3}}}, {"quantity": "a typical energy of reaction, in eV", "methods_and_checks": ["Plane-wave PAW DFT in VASP 6.6.1, at Γ, in periodic amorphous cells with no surface, which a learned potential quenched or annealed and DFT relaxed. The learned potential PET-MAD searched the bonds, and r²SCAN+rVV10 repeated a few. The other methods are single points at its structures. A molecule H–Y splits across a bond M–X, to give M–Y and X–H. It reacts, with no second one to help it, and energies have no zero-point term. A top is a path's highest saddle, and its barrier counts from the lowest minimum found before it, inside the film. A lowest value is among the few bonds that DFT repeated, and a typical one is a mean over about three near the potential's median. Energies over the free gas include the strain of making room in a cell of fixed volume, which a surface would spare, and which can outweigh the bonds' own energies in a dense film or for a large molecule. At a metal, Y usually ends among several cations, of which M is only one and needn't be the nearest, so a film's different bonds can give much the same products. In a silicate X may have no second Si, so that the reaction there cuts no bridge between two Si. These reactions missed our thin check against measurements: the lowest energies of reaction were about 1.1 eV (530%) too low, the measured ones lay between our lowest and typical ones, and one of three orders was wrong. In small molecules all four functionals put such tops about 0.2 eV (15%) under CCSD(T)'s, so their agreement doesn't bound the error. A typical value is also unsure by about 0.2 eV (11 to 27%), from the choice of bonds. In films with a metal, a harder search moved values by up to 0.4 eV (about half their size), and a large molecule's typical ones by far more."], "members": [{"member": "Ge–S", "note": "It's over 3 bonds.", "r²SCAN+rVV10": 0.59, "r²SCAN": 0.84, "rev-vdW-DF2": 0.62, "PBE0-D3(BJ)": 0.6}, {"member": "S–S", "note": "It's over 3 bonds. The potential found a path of this reaction's own at only 15 of 26 random bonds. A doubt at one of them: With the gas taken from the path's start, the film relaxes to a form 0.18 eV over its first, so energies over the bare film may be too high by as much, and the barrier off by as much.", "r²SCAN+rVV10": 0.37, "r²SCAN": 0.61, "rev-vdW-DF2": 0.38, "PBE0-D3(BJ)": 0.34}], "agreement": {"margin": 0.1, "all methods": {"on_each_member's_sign": {"agree": 2, "disagree": 0}, "on_each_pair's_order": {"agree": 1, "disagree": 0}}, "r²SCAN against r²SCAN+rVV10": {"on_each_member's_sign": {"agree": 2, "disagree": 0}, "on_each_pair's_order": {"agree": 1, "disagree": 0}, "mean_difference": 0.245, "mean_absolute_difference_as_percent_of_the_mean_size": 51.0, "mean_absolute_difference_in_changes_between_members_as_percent_of_their_mean_size": 4.5}, "rev-vdW-DF2 against r²SCAN+rVV10": {"on_each_member's_sign": {"agree": 2, "disagree": 0}, "on_each_pair's_order": {"agree": 1, "disagree": 0}, "mean_difference": 0.02, "mean_absolute_difference_as_percent_of_the_mean_size": 4.2, "mean_absolute_difference_in_changes_between_members_as_percent_of_their_mean_size": 9.1}, "PBE0-D3(BJ) against r²SCAN+rVV10": {"on_each_member's_sign": {"agree": 2, "disagree": 0}, "on_each_pair's_order": {"agree": 1, "disagree": 0}, "mean_difference": -0.01, "mean_absolute_difference_as_percent_of_the_mean_size": 4.2, "mean_absolute_difference_in_changes_between_members_as_percent_of_their_mean_size": 18.2}}}]}